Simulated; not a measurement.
{"formula": "YZr2Al", "space_group": "Cmcm", "property": "electric field gradients and quadrupole couplings", "method": {"name": "r²SCAN", "program": "dft", "known_error": "In our tests on 74 crystals, 83 quadrupole couplings of various elements lay typically 10% from the measured ones, and within 25% four times in five, though small ones can be far off."}, "notes": ["The gradients are for atoms at rest. Vzz is the tensor's principal value of largest size. A coupling is the size of eQVzz/h, for the isotope's tabulated quadrupole moment Q (Stone, IAEA, INDC(NDS)-0833, 2021). A site's number counts its element's sites in the structure's order."], "caution": "Some of these results are doubtful; see the notes after them.", "values": {"sites": {"Y": {"Vzz_1e21_V_per_m2": -1.54, "asymmetry": 0.13}, "Zr1": {"Vzz_1e21_V_per_m2": -6.05, "asymmetry": 0.93, "isotope": "91Zr", "quadrupole_coupling_size_MHz": 25.7, "highest_NQR_line_MHz": 6.89}, "Zr2": {"Vzz_1e21_V_per_m2": 5.56, "asymmetry": 0.94, "isotope": "91Zr", "quadrupole_coupling_size_MHz": 23.6, "highest_NQR_line_MHz": 6.32}, "Al": {"Vzz_1e21_V_per_m2": 0.62, "asymmetry": 0.55, "Vzz_axis": "along c", "isotope": "27Al", "quadrupole_coupling_size_MHz": 2.19, "highest_NQR_line_MHz": 0.624}}}, "structure": {"cell": {"a": 4.384, "b": 21.049, "c": 4.264}, "sites": [["Y", "4c", 0, 0.1924, 0.25], ["Zr", "4c", 0, 0.5548, 0.25], ["Zr", "4c", 0, 0.9427, 0.25], ["Al", "4c", 0, 0.344, 0.25]], "relaxed_in": "r²SCAN", "starting_structure": "a calculated one from the Alexandria database"}, "ground_state": {"method": "r²SCAN", "program": "dft", "energy_above_hull_meV_per_atom": 99, "magnetic_order": "none"}, "notes_on_the_results": {"notes": ["By Löwdin's projections, Al's p orbital along the axis of Vzz holds 0.87 electrons, and the two across it 0.92 each on average. These counts move charge from anions to cations, so they compare only between sites with like neighbours, and to about 0.03 electron. In our tests an imbalance of under 0.2 electron followed the gradient poorly.", "At Y, Zr1 and Zr2, a coarser mesh of k-points may change the gradient by up to a quarter, or by 0.04 × 10²¹ V/m² where it is small.", "Where the asymmetry is near 1, Vzz's sign and axis say little."]}, "run_times": {"this_property": ["r²SCAN single point with electric field gradients, 2 runs (8 atoms): 9 s (900 k-points) and 10 s (2,160 k-points) on 16 vCPUs (AMD EPYC).", "r²SCAN single point (8 atoms, 480 k-points): 25 s on 4 vCPUs (AMD EPYC).", "Together these used 6.7 vCPU-minutes."]}}